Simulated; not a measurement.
{"formula": "LaAu3F12", "space_group": "R-3c", "property": "surface energy and band edges", "of": {"face": "(1 0 -1 1)", "termination": "F, with F at 0.25 Å and F at 1.17 Å beneath it as cut"}, "method": {"name": "r²SCAN on a slab, with HSE06 for the band edges that are marked so", "program": "dft", "known_error": "In our tests on ten faces, ionisation energies were on average 0.4 eV off in HSE06 and 0.8 in r²SCAN, and up to 1.1 and 1.7 too low (MgO), and seven faces' affinities 0.3 and 0.4 eV off on average, and up to 0.9 and 1.2; the surface energy is untested."}, "notes": ["The band edges are the crystal's own, and leave out the face's states in the gap.", "The cut isn't flat, but goes round some atoms.", "The cut breaks 6.0 La–F (2.43 to 2.46 Å) bonds per nm², for the two new faces together.", "The slab is bare and stoichiometric. A learned potential (PET-OMat) chose its cut and starting positions, from which r²SCAN relaxed it, with its middle held. A reconstruction may have been missed.", "The remaining notes are on the crystal's structure and ground state.", "In our tests on compounds of Rh, Ir, Pd, Pt or Au with oxygen or a halogen, the gap in r²SCAN was typically 30 to 50% narrower than HSE06's, which may itself be too wide.", "With spin–orbit coupling a gap in r²SCAN is usually too narrow, so it needn't be nearer the real one than the gap without."], "caution": "Some of these results are doubtful; see the notes after them.", "structure": {"cell": {"a": 10.627, "c": 16.326}, "sites": [["La", "6a", 0, 0, 0.25], ["Au", "18e", 0.412, 0, 0.25], ["F", "18e", 0.2284, 0, 0.25], ["F", "18e", 0.5913, 0, 0.25], ["F", "36f", 0.0143, 0.1628, 0.8612]], "relaxed_in": "r²SCAN", "starting_structure": "a measured one from the Crystallography Open Database", "slab": {"atoms": 96, "thickness_A": 24.1, "surface_cell": {"a": 8.2, "b": 8.2, "gamma": 99.2}}}, "values": {"surface_energy_J_per_m2": 0.35, "ionisation_energy_eV": 9.27, "electron_affinity_eV": 6.45, "ionisation_energy_hse06_eV": 10.45, "electron_affinity_hse06_eV": 5.93, "gap_at_face_eV": 2.27, "filled_surface_states_above_valence_top_eV": 0.55, "tensile_surface_stress_averaged_over_directions_N_per_m": 0.4, "outer_atoms_move_out_from_slab_middle_A": {"F": 0.07}}, "ground_state": {"method": "r²SCAN", "program": "dft", "energy_above_hull_meV_per_atom": 0, "magnetic_order": "none"}, "notes_on_the_results": {"notes": ["Relaxing moves F atoms by up to 1.3 Å, so the values are of a face that has rearranged, and may no longer end as it was cut.", "The values leave out spin–orbit coupling, which takes the crystal's gap from 2.82 to 2.69 eV, and can move both band edges.", "The remaining notes are on the crystal's structure and ground state.", "The ground state's band edges weren't searched for again with spin–orbit coupling, so its gap with that may be too wide."]}, "run_times": {"this_property": ["The learned potential PET-OMat, first guess at the structure, which DFT may not use (32 atoms): 8 s on 4 vCPUs (AMD EPYC).", "The learned potential PET-OMat, screening and relaxations of candidate slabs, 4 runs: from 3.8 min (at most 128 atoms, 1 face) to 21 min (at most 128 atoms, 12 faces) on 16 vCPUs, summing to 39 min.", "r²SCAN relaxation in a fixed cell, 6 runs (4 k-points, cell with vacuum): from 37 s (64 atoms, 7 steps) to 2.8 min (160 atoms, 8 steps) on 16 vCPUs (AMD EPYC), summing to 7.4 min.", "r²SCAN single point, 9 runs: from 15 s (64 atoms, 4 k-points, cell with vacuum) to 82 s (160 atoms, 4 k-points, cell with vacuum) on 16 vCPUs (AMD EPYC), summing to 5.1 min.", "r²SCAN single point, 2 runs (32 atoms): 18 s (3×3×3 k-mesh) and 25 s (24 k-points) on 4 vCPUs (AMD EPYC).", "r²SCAN single point with band energies, 3 runs (cell with vacuum): from 61 s (96 atoms, 9 k-points, bands at 20 k-points) to 3.5 min (160 atoms, 4 k-points, bands at 12 k-points) on 16 vCPUs (AMD EPYC), summing to 5.8 min.", "r²SCAN single point with band energies (32 atoms, 3×3×3 k-mesh, bands at 1 k-point): 17 s on 4 vCPUs (AMD EPYC).", "HSE06 single point with band energies (32 atoms, 3×3×3 k-mesh, bands at 2 k-points): 2.8 min on 16 vCPUs (AMD EPYC).", "HSE06 single point, 2 runs (cell with vacuum): 61 s (64 atoms, 4 k-points) and 2.0 min (96 atoms, 2 k-points) on 16 vCPUs (AMD EPYC).", "Together these used 17 vCPU-hours.", "These runs were for 3 cuts of its faces together."]}}